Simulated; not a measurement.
{"formula": "SnSe", "space_group": "R3m", "property": "spin–orbit splittings at the band edges", "method": {"name": "r²SCAN with spin–orbit coupling", "program": "dft", "known_error": "In our tests on 11 semiconductors with no atom heavier than tellurium, r²SCAN's split-off energies were typically 5% under the measured ones (in Carrier and Wei, arXiv:cond-mat/0403409), while its gaps are usually too narrow, and its spin splittings have had only one test against measurement (Sakano et al., arXiv:1205.3005)."}, "notes": ["The bands, and so the gap, were made self-consistent with spin–orbit coupling, with no atom moved.", "The remaining notes are on the crystal's structure and ground state.", "With spin–orbit coupling a gap in r²SCAN+rVV10 is usually too narrow, so it needn't be nearer the real one than the gap without."], "caution": "The crystal's structure or ground state is in some doubt; see the notes after the results.", "structure": {"cell": {"a": 4.224, "c": 10.494}, "sites": [["Sn", "3a", 0, 0, 0], ["Se", "3a", 0, 0, 0.4836]], "relaxed_in": "r²SCAN+rVV10", "starting_structure": "a calculated one from the Alexandria database"}, "values": {"r²SCAN_gap_without_the_coupling_eV": 0.17, "r²SCAN_gap_with_the_coupling_eV": 0.0}, "measured": ["Measured on SnSe (orthorhombic distorted rock salt): band gap 0.9 eV (300 K, indirect).", "Measured on SnSe (Pnma): band gap 0.9 eV (indirect).", "Measured on SnSe (orthorhombic layered (GeS type), Pnma): band gap 0.8 eV (single crystal, 300 K, optical reflectance)."], "ground_state": {"method": "r²SCAN+rVV10", "program": "dft", "energy_above_hull_meV_per_atom": 40, "magnetic_order": "none"}, "notes_on_the_results": {"notes": ["With the coupling any gap is under 0.05 eV in this functional, so there are no band edges to tell of.", "The remaining notes are on the crystal's structure and ground state.", "The crystal lies 40 meV per atom above another structure of this formula, one from the Materials Project in space group Pnma.", "In r²SCAN+rVV10, a gap as narrow as this crystal's is often half the real one, or less."]}, "run_times": {"this_property": ["r²SCAN single point, 2 runs (2 atoms): 5 s (196 k-points) and 5 s (9×9×9 k-mesh) on 4 vCPUs (AMD EPYC).", "r²SCAN single point with band energies, 6 runs (2 atoms, 432 k-points): from 5 s (bands at 67 k-points) to 7 s (bands at 30 k-points) on 4 vCPUs (AMD EPYC), summing to 36 s.", "r²SCAN+SOC single point with band energies (2 atoms, 320 k-points, with a search for the band edges over many further k-points): 37 s on 4 vCPUs (AMD EPYC).", "Together these used 5.5 vCPU-minutes."]}}